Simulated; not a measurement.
{"formula": "C22H26Br2N2O2", "space_group": "P-1", "property": "effective masses", "method": {"name": "r²SCAN+rVV10 without spin–orbit coupling or phonons, as the bare bands' conductivity masses, averaged over each edge's carriers at 300 K", "program": "The DFT code and BoltzTraP2 26.3.1"}, "notes": ["A carrier's mass is the harmonic mean over directions.", "The distance to the next band is the least at one k-point, among the states within 0.1 eV of the edge.", "A density-of-states mass gives the effective density of states at 300 K, and can lie under the conductivity mass where a band isn't parabolic.", "Values are capped at 50 mₑ. A heavier mass is only rough, and the interpolation's noise can make it far too light.", "Coordinates of k are in the reciprocal axes of the conventional cell.", "The remaining notes are on the crystal's structure and ground state.", "In a crystal of molecules, the gap in r²SCAN+rVV10 was typically 35 to 45% narrower than by G₀W₀ in our tests."], "values": {"electron_mass_mₑ": 5.3, "electron_masses_by_direction_mₑ": {"at 18° from the normal to the ac plane": 2.6, "at 12° from [10−1]": 6.1, "at 15° from [101]": "over 50"}, "electron_density_of_states_mass_mₑ": 5.8, "effective_density_of_conduction_states_at_300_K_per_cm3": 3.5e+20, "conduction_bottom_at": "zone-boundary point k = (0.5, 0.5, 0.5)", "distance_to_the_next_conduction_band_eV": 0.12, "hole_mass_mₑ": 15, "hole_masses_by_direction_mₑ": {"at 17° from the normal to the ac plane": 11, "at 20° from c": 13, "at 19° from the normal to the bc plane": 36}, "hole_density_of_states_mass_mₑ": 10, "effective_density_of_valence_states_at_300_K_per_cm3": 8.3e+20, "valence_top_at": "Γ", "distance_to_the_next_valence_band_eV": 0.19}, "structure": {"cell": {"a": 7.958, "b": 8.223, "c": 9.282, "alpha": 66.04, "beta": 66.67, "gamma": 88.84}, "sites": [["C", "2i", 0.0194, 0.306, 0.4415], ["C", "2i", 0.0389, 0.1467, 0.5645], ["C", "2i", 0.1208, 0.9639, 0.2761], ["C", "2i", 0.1728, 0.4089, 0.2892], ["C", "2i", 0.2145, 0.0909, 0.5293], ["C", "2i", 0.2702, 0.2092, 1.0013], ["C", "2i", 0.302, 0.1443, 0.8614], ["C", "2i", 0.3466, 0.3569, 0.2556], ["C", "2i", 0.3671, 0.1972, 0.3738], ["C", "2i", 0.4173, 0.4424, 0.5852], ["C", "2i", 0.4638, 0.265, 0.6895], ["H", "2i", 0.1161, 0.6539, 0.5335], ["H", "2i", 0.1088, 0.8852, 0.7466], ["H", "2i", 0.175, 0.1395, 0.8426], ["H", "2i", 0.2563, 0.9225, 0.2608], ["H", "2i", 0.2527, 0.3509, 0.9542], ["H", "2i", 0.302, 0.4134, 0.558], ["H", "2i", 0.3288, 0.0054, 0.9091], ["H", "2i", 0.393, 0.1984, 0.0293], ["H", "2i", 0.3683, 0.52, 0.6618], ["H", "2i", 0.4202, 0.7051, 0.2843], ["H", "2i", 0.4665, 0.4398, 0.1369], ["H", "2i", 0.5015, 0.1545, 0.3488], ["H", "2i", 0.4863, 0.8083, 0.3911], ["O", "2i", 0.2359, 0.9372, 0.6423], ["N", "2i", 0.1048, 0.1061, 0.1585], ["Br", "2i", 0.1456, 0.6224, 0.1186]], "relaxed_in": "r²SCAN+rVV10", "starting_structure": "a measured one from the Crystallography Open Database"}, "ground_state": {"method": "r²SCAN+rVV10", "program": "dft", "energy_above_hull_meV_per_atom": 205, "magnetic_order": "none"}, "notes_on_the_results": {"notes": ["Electrons, whose edge lies at the zone-boundary point k = (0.5, 0.5, 0.5): 2.59 mₑ at 18° from the normal to the ac plane, 6.07 at 12° from [10−1] and 65 at 15° from [101], with a harmonic mean of 5.29. Their density-of-states mass, with all bands and valleys, is 5.85 mₑ. At the edge's own wavevector, the next band lies 0.30 eV higher. Among the states within 0.1 eV of the edge, that vertical distance falls to about 0.12 eV.", "The remaining notes are on the crystal's structure and ground state.", "Its volume ends 6% smaller than in the measured structure from which it began. The calculation leaves out thermal and zero-point expansion."], "on_the_method": {"known_error": "We have no test on crystals of molecules or on bands as narrow as its electrons' and holes', whose masses depend strongly on the functional, and whose real carriers often hop as small polarons."}}, "run_times": {"this_property": ["r²SCAN+rVV10 single point with band energies, 4 runs (54 atoms, 3×3×3 k-mesh): from 14 s (bands at 61 k-points) to 41 s (bands at 320 k-points) on 16 vCPUs, summing to 1.9 min.", "BoltzTraP2, band interpolation and Boltzmann transport (54 atoms, 4 bands, 316 irreducible k-points): 3 s on 4 vCPUs (Intel Xeon).", "Together these used 31 vCPU-minutes."]}}